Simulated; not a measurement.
{"series": "Core levels of the products of the adsorption of fluorinating gases on Si(111), with one Cl on each top Si atom", "what_changes": "the gas", "about": "These values are gathered from the members' own records, and the series may have further members that aren't given here. A pair of members is compared in the methods that have both. The methods disagree on it if two put it in opposite orders, each by more than any stated margin, and it's otherwise too close to tell if one is within that margin. Signs are counted likewise. A percentage is null where the mean size is within the margin. Agreement between methods doesn't show that they're right.", "quantities": [{"quantity": "F 1s binding energy from the clean face's vacuum level, in eV", "methods_and_checks": ["Plane-wave PAW DFT in VASP 6.6.1, as the difference of total energies with and without a core hole, corrected on a surface for the hole's periodic images. Each functional takes the same structure, which r²SCAN+rVV10 in our DFT code relaxed, mostly from a learned potential's proposal. Each element's binding energies are tied to one measured line, so the functionals' agreement on their size shows little, and it's their changes between members that test them. The runs have a frozen core, and on our test molecules r²SCAN's 2p shifts of Al, Si, P and S were on average 6 to 7% larger than all-electron PySCF's, by up to 0.6 eV, and some metals' were off by as large a share or more. A small shift whose initial- and final-state parts nearly cancel can be off by a larger one. A member with unlike atoms of an element gives the sort that its note names. Unless the quantity names an element, that atom can be of another element from one member to the next, as the one that binds comes first. Outside metals each face has its own zero, its vacuum level, so a change of binding energy between faces includes that of their potentials, and spectra wouldn't show it as it stands. Members can differ in their site and coverage, and their own records have the known errors."], "members": [{"member": "F2", "note": "1s of F, bonded to Si of the surface; the mean of 1 at 690.45 and 1 at 691.59 in r²SCAN", "r²SCAN": 691.02, "HSE06": 690.96, "PBEsol": 690.93}, {"member": "ClF3", "note": "1s of F, bonded to Si of the surface; the mean of 1 at 690.91 and 2 at 692.63 in r²SCAN", "r²SCAN": 692.06, "HSE06": 692.02, "PBEsol": 691.95}, {"member": "XeF2", "note": "1s of F, bonded to Si of the surface; the mean of 1 at 690.42 and 1 at 691.60 in r²SCAN; its sort is unchecked against measurements", "r²SCAN": 691.01, "HSE06": 690.95, "PBEsol": 690.91}], "agreement": {"margin": 0.1, "all methods": {"on_each_member's_sign": {"agree": 3, "disagree": 0}, "on_each_pair's_order": {"agree": 2, "disagree": 0, "too_close_to_tell": 1}}, "HSE06 against r²SCAN": {"on_each_member's_sign": {"agree": 3, "disagree": 0}, "on_each_pair's_order": {"agree": 2, "disagree": 0, "too_close_to_tell": 1}, "mean_difference": -0.0533, "mean_absolute_difference_as_percent_of_the_mean_size": 0.0, "mean_absolute_difference_in_changes_between_members_as_percent_of_their_mean_size": 1.9}, "PBEsol against r²SCAN": {"on_each_member's_sign": {"agree": 3, "disagree": 0}, "on_each_pair's_order": {"agree": 2, "disagree": 0, "too_close_to_tell": 1}, "mean_difference": -0.1, "mean_absolute_difference_as_percent_of_the_mean_size": 0.0, "mean_absolute_difference_in_changes_between_members_as_percent_of_their_mean_size": 1.9}}}, {"quantity": "shift of the named atom's line from the free molecule's, in eV", "methods_and_checks": ["Plane-wave PAW DFT in VASP 6.6.1, as the difference of total energies with and without a core hole, corrected on a surface for the hole's periodic images. Each functional takes the same structure, which r²SCAN+rVV10 in our DFT code relaxed, mostly from a learned potential's proposal. Each element's binding energies are tied to one measured line, so the functionals' agreement on their size shows little, and it's their changes between members that test them. The runs have a frozen core, and on our test molecules r²SCAN's 2p shifts of Al, Si, P and S were on average 6 to 7% larger than all-electron PySCF's, by up to 0.6 eV, and some metals' were off by as large a share or more. A small shift whose initial- and final-state parts nearly cancel can be off by a larger one. A member with unlike atoms of an element gives the sort that its note names. Unless the quantity names an element, that atom can be of another element from one member to the next, as the one that binds comes first. Outside metals each face has its own zero, its vacuum level, so a change of binding energy between faces includes that of their potentials, and spectra wouldn't show it as it stands. Members can differ in their site and coverage, and their own records have the known errors."], "members": [{"member": "F2", "note": "1s of F, bonded to Si of the surface; the mean of 1 at -6.30 and 1 at -5.15 in r²SCAN; counted from free F2's F bonded to F", "r²SCAN": -5.72, "HSE06": -5.77, "PBEsol": -5.91}, {"member": "ClF3", "note": "2p3/2 of Cl, bonded to Si of the surface; counted from free ClF3's Cl bonded to 3 F", "r²SCAN": -8.36, "HSE06": -8.67, "PBEsol": -8.22}, {"member": "XeF2", "note": "1s of F, bonded to Si of the surface; the mean of 1 at -0.92 and 1 at 0.25 in r²SCAN; counted from free XeF2's F bonded to Xe; its sort is unchecked against measurements", "r²SCAN": -0.34, "HSE06": -0.27, "PBEsol": -0.55}], "agreement": {"margin": 0.1, "all methods": {"on_each_member's_sign": {"agree": 3, "disagree": 0}, "on_each_pair's_order": {"agree": 3, "disagree": 0}}, "HSE06 against r²SCAN": {"on_each_member's_sign": {"agree": 3, "disagree": 0}, "on_each_pair's_order": {"agree": 3, "disagree": 0}, "mean_difference": -0.0967, "mean_absolute_difference_as_percent_of_the_mean_size": 3.0, "mean_absolute_difference_in_changes_between_members_as_percent_of_their_mean_size": 4.7}, "PBEsol against r²SCAN": {"on_each_member's_sign": {"agree": 3, "disagree": 0}, "on_each_pair's_order": {"agree": 3, "disagree": 0}, "mean_difference": -0.0867, "mean_absolute_difference_as_percent_of_the_mean_size": 3.7, "mean_absolute_difference_in_changes_between_members_as_percent_of_their_mean_size": 4.4}}}, {"quantity": "shift from the substrate's own line, of a surface atom that the species has changed, in eV", "methods_and_checks": ["Plane-wave PAW DFT in VASP 6.6.1, as the difference of total energies with and without a core hole, corrected on a surface for the hole's periodic images. Each functional takes the same structure, which r²SCAN+rVV10 in our DFT code relaxed, mostly from a learned potential's proposal. Each element's binding energies are tied to one measured line, so the functionals' agreement on their size shows little, and it's their changes between members that test them. The runs have a frozen core, and on our test molecules r²SCAN's 2p shifts of Al, Si, P and S were on average 6 to 7% larger than all-electron PySCF's, by up to 0.6 eV, and some metals' were off by as large a share or more. A small shift whose initial- and final-state parts nearly cancel can be off by a larger one. A member with unlike atoms of an element gives the sort that its note names. Unless the quantity names an element, that atom can be of another element from one member to the next, as the one that binds comes first. Outside metals each face has its own zero, its vacuum level, so a change of binding energy between faces includes that of their potentials, and spectra wouldn't show it as it stands. Members can differ in their site and coverage, and their own records have the known errors."], "members": [{"member": "F2", "note": "2p3/2 of surface Si bonded to 3 Si, and to F of the species; the mean of 1 at 0.75 and 1 at 1.17 in r²SCAN", "r²SCAN": 0.96, "HSE06": 0.95, "PBEsol": 0.86}, {"member": "ClF3", "note": "2p3/2 of surface Si bonded to 2 Cl, and to 2 F of the species", "r²SCAN": 4.76, "HSE06": 4.69, "PBEsol": 4.38}, {"member": "XeF2", "note": "2p3/2 of surface Si bonded to 3 Si, and to F of the species; the mean of 1 at 0.75 and 1 at 1.17 in r²SCAN; its sort is unchecked against measurements", "r²SCAN": 0.96, "HSE06": 0.95, "PBEsol": 0.86}], "agreement": {"margin": 0.1, "all methods": {"on_each_member's_sign": {"agree": 3, "disagree": 0}, "on_each_pair's_order": {"agree": 2, "disagree": 0, "too_close_to_tell": 1}}, "HSE06 against r²SCAN": {"on_each_member's_sign": {"agree": 3, "disagree": 0}, "on_each_pair's_order": {"agree": 2, "disagree": 0, "too_close_to_tell": 1}, "mean_difference": -0.03, "mean_absolute_difference_as_percent_of_the_mean_size": 1.3, "mean_absolute_difference_in_changes_between_members_as_percent_of_their_mean_size": 1.6}, "PBEsol against r²SCAN": {"on_each_member's_sign": {"agree": 3, "disagree": 0}, "on_each_pair's_order": {"agree": 2, "disagree": 0, "too_close_to_tell": 1}, "mean_difference": -0.193, "mean_absolute_difference_as_percent_of_the_mean_size": 8.7, "mean_absolute_difference_in_changes_between_members_as_percent_of_their_mean_size": 7.4}}}]}